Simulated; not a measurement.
{"formula": "La2Pt3InAl4", "space_group": "P-4m2", "property": "Bader charges", "method": {"name": "r²SCAN, with Bader's analysis of the density", "program": "our DFT code", "known_error": "In our tests on over 100 crystals, our DFT code's and VASP's mean charges of an element differed by 0.01 e in the median, and by about 0.3 e at most, in perchlorates, where our DFT code's match a calculation with all the electrons."}, "notes": ["Sites are numbered by element in the order of the structure's list, and are given only where an element's atoms differ by 0.05 e or more.", "A Bader charge is not an oxidation state: in a salt it's usually smaller, and in an alloy it also counts how the atoms share the space.", "Our own script averages the atoms' charges, and gives any maximum of the density on a bond between two like atoms of a non-metal or metalloid to those atoms.", "Electrons between the atoms, as in an electride, count as an atom's unless the density has a maximum there.", "The values leave out spin–orbit coupling."], "values": {"mean_charges_e": {"La": 1.58, "Pt": -2.91, "In": -0.69, "Al": 1.56}, "charges_of_unlike_sites_e": {"Pt1": -2.19, "Pt2": -3.27, "Al1": 1.77, "Al2": 1.75, "Al3": 1.36}, "mean_basin_volumes_Å3": {"La": 21.8, "Pt": 33.2, "In": 24.6, "Al": 9.0}}, "structure": {"cell": {"a": 4.362, "c": 10.708}, "sites": [["La", "2g", 0, 0.5, 0.2577], ["Pt", "1a", 0, 0, 0], ["Pt", "2g", 0, 0.5, 0.6235], ["In", "1b", 0.5, 0.5, 0], ["Al", "1c", 0.5, 0.5, 0.5], ["Al", "1d", 0, 0, 0.5], ["Al", "2g", 0, 0.5, 0.8547]], "relaxed_in": "r²SCAN", "starting_structure": "a calculated one from the Alexandria database"}, "ground_state": {"method": "r²SCAN", "program": "our DFT code", "energy_above_hull_meV_per_atom": 49, "magnetic_order": "none"}, "run_times": {"this_property": ["Our DFT code, r²SCAN single point with Bader charges (10 atoms, 432 k-points): 44 s on 4 vCPUs (AMD EPYC)."]}}